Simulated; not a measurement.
{"formula": "CdGaON", "space_group": "Pca2_1", "property": "large polarons", "method": {"name": "r²SCAN, by Fröhlich's model and Feynman's solution of it, from the band masses, the Born charges and the vibrations at Γ", "program": "dft", "known_error": "In our tests on six simple semiconductors and halides, the electrons' coupling lay within 20% of the value that follows from measurements in five (listed by Devreese, arXiv:cond-mat/0004497) and was half of it in CuCl (whose measured phonon we took from memory), and holes, edges of d or f bands and compounds of Pb, Bi or Po weren't tested."}, "notes": ["Masses are in electron masses, at the polar phonons' energy from each band edge, and α is the Fröhlich coupling. The model leaves out short-range forces, which can trap a carrier whatever its α.", "The remaining notes are on the crystal's structure and ground state.", "The gap of an oxide of Zn, Cd, In or tetravalent Sn in r²SCAN is often half the real one."], "caution": "Some of these results are doubtful; see the notes after them.", "structure": {"cell": {"a": 5.803, "b": 6.92, "c": 5.347}, "sites": [["Cd", "4a", 0.0711, 0.1448, 0], ["Ga", "4a", 0.0909, 0.6051, 0.0097], ["O", "4a", 0.0479, 0.1516, 0.4268], ["N", "4a", 0.1042, 0.5937, 0.3694]], "relaxed_in": "r²SCAN", "starting_structure": "a calculated one from the Open Quantum Materials Database"}, "values": {"electron_frohlich_coupling": 0.507, "electron_polaron_binding_meV": 32, "electron_polaron_mass_m_e": 0.16, "hole_frohlich_coupling": 1.55, "hole_polaron_binding_meV": 100, "hole_polaron_mass_m_e": 2.2, "mean_longitudinal_polar_phonon_meV": 63}, "ground_state": {"method": "r²SCAN", "program": "dft", "energy_above_hull_meV_per_atom": 51, "magnetic_order": "none"}, "notes_on_the_results": {"notes": ["ε∞ is 5.70 and ε₀ is 11.3, and 1/ε∞ − 1/ε₀, as a mean over directions, is 0.0866. The longitudinal polar modes that screen most lie between 41 and 84 meV.", "Electrons, at Γ: the conductivity mass is 0.15, and α uses ⟨√m⟩² = 0.15. Summed over the polar modes, α is 0.51, and with a mean phonon of 63 meV the length √(ħ/2mω) is 20.1 Å. The polaron is bound by 31.9 meV, and its mass is 0.16.", "Holes, at Γ: the conductivity mass is 1.5, and α uses ⟨√m⟩² = 1.4, over 2 bands. Summed over the polar modes, α is 1.55, and with a mean phonon of 63 meV the length √(ħ/2mω) is 6.5 Å. The polaron is bound by 100 meV, and its mass is 2.2. With the band's anisotropy, the coupling is taken to add to the polaron's mass as α = 2.16 would in a round band. The bands' mixing, which is left out, would make the polaron heavier. By direction and band, the masses run from about 0.12 to 4.0 or more, so one mass stands for them only roughly.", "With so narrow a calculated gap, ε∞ and a light band's mass can be far off, and the polarons' values with them."]}, "run_times": {"this_property": ["r²SCAN DFPT Γ-point phonons, permittivity and Born charges with their ground state (16 atoms, 120 k-points, 1,188-point k-mesh for the density and further k-points of its own for the field's response): 8.2 min on 16 vCPUs (AMD EPYC).", "r²SCAN single point with band energies (16 atoms, 120 k-points, bands at 56 k-points): 14 s on 16 vCPUs (Intel Xeon).", "Together these used 2.3 vCPU-hours."]}}